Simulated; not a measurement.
{"formula": "BaIr4Sn6", "space_group": "I-42m", "property": "vacancy", "of": {"defect": "Ba vacancy", "charge": 0}, "method": {"name": "r²SCAN supercell, relaxed in a fixed cell", "program": "dft", "known_error": "In 25 pure metals the vacancy's energy was 0.3 eV from the measured one on average and up to 1.1 eV off; no alloy or metallic compound was checked, and of magnetic compounds only two oxides, whose O vacancies were 0.3 and 0.9 eV too high."}, "notes": ["It is in a supercell of 55 atoms that repeats every 10.1 Å.", "In the compound the chemical potential of Ba is at most its element's, and wherever it is lower, the vacancy costs less by as much.", "The values leave out spin–orbit coupling."], "structure": {"cell": {"a": 7.116, "c": 9.68}, "sites": [["Ba", "2a", 0, 0, 0], ["Ir", "8i", 0.1756, 0.1756, 0.4165], ["Sn", "4c", 0, 0.5, 0], ["Sn", "8i", 0.1729, 0.1729, 0.6976]], "relaxed_in": "r²SCAN", "starting_structure": "a calculated one from the Open Quantum Materials Database"}, "values": {"formation_energy_with_its_atom_put_in_its_element_eV": 2.39, "the_same_with_no_atom_moved_eV": 3.05, "element_as": "bcc Ba (space group Im-3m)", "change_of_net_moment_muB": 0.0}, "ground_state": {"method": "r²SCAN", "program": "dft", "energy_above_hull_meV_per_atom": 0, "magnetic_order": "none"}, "notes_on_the_results": {"notes": ["Relaxing moves the nearest atoms: 4 Ir by between 0.05 Å inwards and 0.08 Å outwards; 12 Sn by between 0.19 Å inwards and 0.03 Å outwards.", "A learned potential (PET-OMat) gave DFT its first guess, and found no other low minimum by pushing the atoms around this vacancy."]}, "run_times": {"this_property": ["The learned potential PET-OMat, relaxations of a supercell with a vacancy (54 atoms, 1 defect position): 28 s on 16 vCPUs (AMD EPYC).", "r²SCAN relaxation in a fixed cell, 2 runs (18 k-points, 5 steps): 1.9 min (54 atoms) and 2.0 min (55 atoms) on 16 vCPUs (Intel Xeon).", "r²SCAN single point, 5 runs: from 53 s (54 atoms, 18 k-points) to 4.8 min (54 atoms, 135 k-points) on 16 vCPUs, summing to 12 min.", "r²SCAN single point (11 atoms, 90 k-points): 30 s on 4 vCPUs (Intel Xeon).", "Together these used 4.3 vCPU-hours.", "Its runs, timed or not, include those on the perfect crystal, but not any shared ones behind its element's energy."]}}